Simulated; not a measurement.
{"formula": "MnCoGe", "space_group": "P-62m", "property": "relaxed structure and formation energy", "method": {"name": "r²SCAN", "program": "dft", "known_error": "On magnetic metals in our tests, it missed measured formation enthalpies by 0.08 eV per atom and volumes by 2% on average. Its competing phases and elements may have used one too. Put on one zero, their energies agreed within 0.13 meV per atom in nine of ten, but about one magnetic run in fifty ended in another state."}, "notes": ["A learned potential took the relaxation's first steps, and DFT finished it. No distortion of lower symmetry was looked for, except any that an order of spins or orbitals brings, so the crystal may be unstable against one.", "The hull is built from a list of measured and predicted phases of these elements, in the same method. Most of those were relaxed by a learned potential and then loosely by DFT, which in a few left the potential's cell as it was.", "In our tests the cohesive energies of 22 transition metals missed by 0.4 eV per atom on average, and a compound carries its elements' errors in proportion.", "The states at the Fermi level are averaged over about 0.1 eV.", "A label such as Ge1 counts that element's sites, in the structure's order.", "The formation energy is relative to antiferromagnetic δ-Mn (lower in r²SCAN than its usual form), ferromagnetic fcc Co (lower in r²SCAN than its usual form) and diamond Ge.", "r²SCAN puts the magnetic metals Cr, Fe and Co too low in energy beside many of their compounds, so one that has been made can seem unstable, most of all where that element is among its competing phases. In our tests, the formation energies of CoSb, Co₂P, Zr₂Co, HfCo₂, FeGe, FeSi and Cr₃Si lay about 0.1 to 0.2 eV per atom above measured ones, but those of Pt's alloys with Cr or Fe (CrPt₃, FePt, FePt₃ and Fe₃Pt) lay about as far below.", "r²SCAN can give a metal moments that are too large, or that the real one lacks, and can choose the wrong order.", "r²SCAN's large moments on Mn made several metals' volumes over 5% too large in our tests."], "structure": {"cell": {"a": 6.469, "c": 3.261}, "sites": [["Mn", "3f", 0.4007, 0, 0], ["Co", "3g", 0.74, 0, 0.5], ["Ge", "1a", 0, 0, 0], ["Ge", "2d", "1/3", "2/3", 0.5]], "relaxed_in": "r²SCAN", "before_relaxation": {"source": "a calculated one from the Alexandria database", "space_group": "P-62m", "cell": {"a": 6.189, "c": 3.539}, "sites": [["Mn", "3f", 0.4145, 0, 0], ["Co", "3g", 0.7504, 0, 0.5], ["Ge", "1a", 0, 0, 0], ["Ge", "2d", "1/3", "2/3", 0.5]]}}, "values": {"formation_energy_eV_per_atom": -0.238, "energy_above_hull_meV_per_atom": 0, "cohesive_energy_eV_per_atom": 4.18, "band_gap_eV": 0.0, "states_at_fermi_level_per_eV_per_atom": 0.27, "unenhanced_sommerfeld_coefficient_mJ_per_K2_per_mol_of_atoms": 0.63, "density_g_per_cm3": 7.86, "volume_Å3_per_atom": 13.13, "magnetic_order": "ferromagnetic", "kind_of_order_is_decided_in_this_method": true, "net_moment_μB_per_formula_unit": 4.69, "dimensions_of_bonding": 3, "is_polar": false, "nearest_neighbours_Å": {"Co–Ge": 2.34, "Mn–Ge": 2.56}, "neighbours": {"Mn": "5 Ge (4 at 2.56 and 1 at 2.59 Å) and 6 Co (2 at 2.73 and 4 at 2.80 Å)", "Co": "4 Ge (2 at 2.34 and 2 at 2.43 Å) and 6 Mn (2 at 2.73 and 4 at 2.80 Å)", "Ge1": "6 Co at 2.34 Å and 3 Mn at 2.59 Å", "Ge2": "3 Co at 2.43 Å and 6 Mn at 2.56 Å"}, "shortest_distances_of_other_pairs_Å": {"Co–Co": 2.91, "Mn–Mn": 3.26, "Ge–Ge": 3.26}, "lowest_mixture_of_other_formulas": [{"formula": "Co2MnGe", "space_group": "Fm-3m", "share_of_atoms": 0.667, "formation_energy_eV_per_atom": -0.272, "structure_is_from": "the Materials Project"}, {"formula": "Mn5Ge3", "space_group": "P6_3/mcm", "share_of_atoms": 0.267, "formation_energy_eV_per_atom": -0.193, "structure_is_from": "the Materials Project"}, {"formula": "Ge", "share_of_atoms": 0.067}], "energy_above_that_mixture_meV_per_atom": -5}, "measured": ["Measured on MnCoGe (TiNiSi type, Pnma): saturation moment per atom 1.29 μB.", "Measured on MnCoGe (TiNiSi type, Pnma): saturation moment per atom 1.38 μB."], "notes_on_the_results": {"notes": ["Another structure of this formula, one built by analogy with a form of MnRhGe, in space group Ima2, lies 4 meV per atom below the crystal, which counts as a tie, and its volume is about 2% smaller.", "Another structure of this formula, one from the Materials Project in space group Pnma, lies 17 meV per atom above the crystal.", "Its electrons could fill whole bands, but these overlap the next by at least 1.95 eV."]}, "run_times": {"relaxation_and_ground_state": ["The learned potential PET-OMat, first guess at the structure, which DFT may not use (9 atoms): 8 s on 4 vCPUs (AMD EPYC).", "r²SCAN single point, 6 runs (9 atoms, spin-polarised): from 14 s (112 k-points) to 38 s (960 k-points) on 4 vCPUs (AMD EPYC), summing to 2.5 min.", "r²SCAN single point, 7 runs (spin-polarised): from 20 s (18 atoms, 6×6×6 k-mesh, light settings) to 46 s (18 atoms, 396 k-points) on 16 vCPUs (AMD EPYC), summing to 3.4 min.", "r²SCAN relaxation, 6 runs (spin-polarised): from 10 s (9 atoms, 432 k-points, 4 steps) to 82 s (18 atoms, 180 k-points, 11 steps) on 16 vCPUs (AMD EPYC), summing to 4.1 min.", "r²SCAN single point, 2 runs (9 atoms, spin-polarised, light settings): 3.8 min (539 k-points) and 5.6 min (432 k-points) on 4 vCPUs (AMD EPYC).", "r²SCAN single point, 2 runs (9 atoms, spin-polarised, light settings): 87 s (539 k-points) and 1.9 min (432 k-points) on 16 vCPUs (AMD EPYC).", "r²SCAN single point, 2 runs (18 atoms, 216 k-points, spin-polarised, light settings): 3.2 to 5.5 min each on 32 vCPUs (AMD EPYC).", "r²SCAN single point, with its SCF unconverged (9 atoms, 432 k-points, spin-polarised, light settings): 5.5 min on 4 vCPUs (AMD EPYC).", "r²SCAN single point, with its SCF unconverged (18 atoms, 216 k-points, spin-polarised, light settings): 7.2 min on 16 vCPUs (AMD EPYC).", "r²SCAN single point with band energies (9 atoms, 960 k-points, bands at 162 k-points, spin-polarised): 33 s on 16 vCPUs (AMD EPYC).", "Together these used 11 vCPU-hours."]}}